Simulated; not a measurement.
{"formula": "NaRh6Si4", "space_group": "P-6m2", "property": "relaxed structure and formation energy", "method": {"name": "r²SCAN", "program": "dft", "known_error": "On alloys and other crystals with few anions or none in our tests, it missed measured formation enthalpies by 0.05 eV per atom and volumes by 1.5% on average. Its competing phases and elements may have used any of our builds. Put on one zero, their energies agreed within 0.13 meV per atom in nine of ten, but about one magnetic run in fifty ended in another state."}, "notes": ["A learned potential took the relaxation's first steps, and DFT finished it. No distortion of lower symmetry was looked for, except any that an order of spins or orbitals brings, so the crystal may be unstable against one.", "The hull is built from a list of measured and predicted phases of these elements, in the same method. Most of those were relaxed by a learned potential and then loosely by DFT, which in a few left the potential's cell as it was.", "In our tests the cohesive energies of 22 transition metals missed by 0.4 eV per atom on average, and a compound carries its elements' errors in proportion.", "The states at the Fermi level are averaged over about 0.1 eV.", "A label such as Rh1 counts that element's sites, in the structure's order.", "The formation energy is relative to bcc Na, fcc Rh and diamond Si.", "Our list of phases has no other structure of this formula, so none was compared."], "structure": {"cell": {"a": 6.995, "c": 3.681}, "sites": [["Na", "1a", 0, 0, 0], ["Rh", "3j", 0.5337, 0.4663, 0], ["Rh", "3k", 0.197, 0.803, 0.5], ["Si", "1c", "1/3", "2/3", 0], ["Si", "3k", 0.8002, 0.1998, 0.5]], "relaxed_in": "r²SCAN", "before_relaxation": {"source": "a calculated one, made by putting other elements into a structure from the Materials Project or the Crystallography Open Database and relaxing it with the learned potential PET-OMat", "space_group": "P-6m2", "cell": {"a": 7.05, "c": 3.71}, "sites": [["Na", "1a", 0, 0, 0], ["Rh", "3j", 0.5345, 0.4655, 0], ["Rh", "3k", 0.1967, 0.8033, 0.5], ["Si", "1c", "1/3", "2/3", 0], ["Si", "3k", 0.8005, 0.1995, 0.5]]}}, "values": {"formation_energy_eV_per_atom": -0.788, "energy_above_hull_meV_per_atom": 0, "cohesive_energy_eV_per_atom": 5.55, "band_gap_eV": 0.0, "states_at_fermi_level_per_eV_per_atom": 0.33, "unenhanced_sommerfeld_coefficient_mJ_per_K2_per_mol_of_atoms": 0.77, "density_g_per_cm3": 8.01, "volume_Å3_per_atom": 14.18, "magnetic_order": "none", "dimensions_of_bonding": 3, "is_polar": false, "nearest_neighbours_Å": {"Rh–Si": 2.4, "Na–Rh": 3.01}, "neighbours": {"Na": "6 Rh at 3.01 Å and 6 Si at 3.04 Å", "Rh1": "5 Si (1 at 2.43 and 4 at 2.45 Å) and 6 Rh (2 at 2.79 and 4 at 2.83 Å)", "Rh2": "4 Si (2 at 2.40 and 2 at 2.47 Å), 6 Rh (4 at 2.83 and 2 at 2.86 Å) and 2 Na at 3.01 Å", "Si1": "9 Rh (3 at 2.43 and 6 at 2.47 Å) [tricapped trigonal prism]", "Si2": "6 Rh (2 at 2.40 and 4 at 2.45 Å), 2 Si at 2.80 Å and 2 Na at 3.04 Å"}, "shortest_distances_of_other_pairs_Å": {"Na–Na": 3.68}, "lowest_mixture_of_other_formulas": [{"formula": "Rh3Si2", "space_group": "P-3m1", "share_of_atoms": 0.909, "formation_energy_eV_per_atom": -0.858, "structure_is_from": "the Materials Project"}, {"formula": "Na", "share_of_atoms": 0.091}], "energy_above_that_mixture_meV_per_atom": -8}, "notes_on_the_results": {"notes": ["The relaxed crystal is itself among the listed phases, one from Alexandria.", "No lower state came from starting with parallel spins."]}, "run_times": {"relaxation_and_ground_state": ["The learned potential PET-MAD, first guess at the structure, which DFT may not use (11 atoms): 20 s on 4 vCPUs (AMD EPYC).", "r²SCAN single point, 5 runs (11 atoms): from 11 s (250 k-points, light settings) to 24 s (686 k-points) on 4 vCPUs (Intel Xeon), summing to 88 s.", "r²SCAN relaxation (11 atoms, 270 k-points, 5 steps): 26 s on 4 vCPUs (Intel Xeon).", "r²SCAN relaxation (11 atoms, 686 k-points, 4 steps): 14 s on 16 vCPUs (Intel Xeon).", "r²SCAN single point with band energies (11 atoms, 396 k-points, bands at 148 k-points): 19 s on 16 vCPUs (Intel Xeon).", "Together these used 18 vCPU-minutes."]}}